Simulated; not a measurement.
{"formula": "Bi4Ge3O12", "space_group": "I-43d", "property": "point defect", "of": {"defect": "interstitial Bi"}, "method": {"name": "HSE06 supercell at one k-point, with the atoms held where r²SCAN left them after a search in PBEsol, and corrected for its size", "program": "VASP 6.6.1, with our DFT code for the band gap and the permittivities, and pydefect 0.10.1 for the correction", "known_error": "This sort of defect wasn't checked systematically, but donors' levels deeper than 0.1 eV were 0.3 eV from measured ones on average, and anion vacancies' 0.5 eV."}, "notes": ["Charges from +3 to −3 were calculated, in a supercell of 76 atoms whose images lie 10.5 Å apart. There, at one k-point, VASP relaxed 23 defect structures with PBEsol, and then, with r²SCAN, the best at each charge that the defect held. A relaxation stops, often at its first step in the second functional, once it is predicted to gain under 4 meV more in the first or 8 meV in the second, and that gain is counted. One that runs out of steps may have up to 50 meV left. The size correction (after Kumagai and Oba) uses a static permittivity of 15.5.", "Each charge's spin was chosen in PBEsol, at a k-point that splits degenerate levels, so a higher one may be the true one. Only a few of its possible places were calculated, so a lower one may have been missed. Only the nearest neighbours are listed, so longer bonds may be left out.", "In such a compound of Bi, HSE06's gap may be too wide as well as too narrow, and the levels' depths err with it.", "The remaining notes are on the crystal's structure and ground state.", "With spin–orbit coupling a gap in r²SCAN is usually too narrow, so it needn't be nearer the real one than the gap without."], "caution": "Some of these results are doubtful; see the notes after them.", "structure": {"cell": {"a": 10.543}, "sites": [["Bi", "16c", 0.0865, 0.0865, 0.0865], ["Ge", "12a", 0.375, 0, 0.25], ["O", "48e", 0.0383, 0.1238, 0.6804]], "relaxed_in": "r²SCAN", "starting_structure": "a measured one from the Crystallography Open Database"}, "values": {"host_band_gap_eV": 4.96, "stable_charges": null, "transition_levels": [{"charges": "+3/+1", "above_valence_band_eV": 2.63, "below_conduction_band_eV": 2.32}, {"charges": "+1/-2", "above_valence_band_eV": null, "below_conduction_band_eV": null}, {"charges": "-2/-3", "above_valence_band_eV": 4.01, "below_conduction_band_eV": 0.95}]}, "ground_state": {"method": "r²SCAN", "program": "our DFT code", "energy_above_hull_meV_per_atom": 0, "magnetic_order": "none"}, "notes_on_the_results": {"notes": ["VASP then ran HSE06 on seven of the defect's structures and on the perfect cell, with the atoms held. Those are the states that were stable in r²SCAN or might become so, and the hybrid hasn't tested any other charge. The valence-band top is the perfect cell's highest level, moved by r²SCAN's step from its k-point to the true top, and the gap of 5.0 eV is HSE06's by our DFT code. These values leave out spin–orbit coupling, which narrows the ground state's gap by 0.47 eV.", "The study in r²SCAN has these doubts. The closed shell at a charge of −1 came out unstable beside a stable open one, from whose structure it wasn't started. So a lower form or spin of it may have been missed, and its energy and levels aren't settled. The hybrid ran only on its structures, so a level beside a charge of −1 isn't settled here either.", "As the Fermi level rises through the gap, the defect's charge seems to go from +3 to +1, then −2, then −3. (+3/+1) lies 2.63 eV above the valence-band top and 2.32 eV below the conduction-band bottom. It takes more than one electron at once (negative U), and there the charge +2 lies 0.15 eV higher. (+1/−2) isn't settled, and came out 3.50 eV above the valence-band top and 1.46 eV below the conduction-band bottom. It takes more than one electron at once (negative U), and there the charge 0 lies 0.60 eV higher and −1 lies 0.16 eV higher. (−2/−3) lies 4.01 eV above the valence-band top and 0.95 eV below the conduction-band bottom.", "Counting from the valence-band top, the study from r²SCAN's energies, in the same gap, has (+3/+1) at 2.60 eV; (+1/−2) at 3.43 eV; (−2/−3) at 4.04 eV. Not all of that study's levels are settled.", "At a charge of +3, it has 8 O at 2.39 to 2.71 Å. At a charge of +1, it has 4 O at 2.22 to 2.62 Å, and one Bi atom has moved 1.0 Å away from it. At a charge of −2, with one unpaired electron and 55% of the atoms' spin on one Bi, it has 1 Ge at 2.64 Å, 4 O at 2.93 to 3.17 Å and 3 Bi at 2.95 to 3.22 Å, and one O atom has moved 1.7 Å away from it. At a charge of −3, it has 1 Ge at 2.63 Å, 3 Bi at 2.91 to 3.08 Å and 5 O at 3.11 to 3.20 Å, and 2 O atoms have moved 1.0 to 1.3 Å away from it.", "The remaining notes are on the crystal's structure and ground state.", "The ground state's band edges weren't searched for again with spin–orbit coupling, so its gap with that may be too wide.", "Without spin–orbit coupling, a wide gap in r²SCAN of an oxide of Bi is typically within about 10% of the measured edge of absorption."]}, "run_times": {"this_property": ["Our DFT code, HSE06 single point with band energies (38 atoms, 2×2×2 k-mesh, bands at 2 k-points): 2.6 min on 16 vCPUs (Intel Xeon).", "Our DFT code, r²SCAN single point with band energies (38 atoms, 32 k-points, bands at 4 k-points): 48 s on 4 vCPUs (Intel Xeon).", "Our DFT code, r²SCAN DFPT Γ-point phonons, permittivity and Born charges with their ground state (38 atoms, 3×3×3 k-mesh): 12 min on 16 vCPUs (Intel Xeon).", "pydefect, finite-size charge corrections, 34 runs: 2 to 3 s each on 4 vCPUs (Intel Xeon), summing to 73 s.", "Its runs, timed or not, include those on the perfect crystal, and the semilocal search for the defect's structures."]}}